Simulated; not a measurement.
{"formula": "Ta4AlC3", "space_group": "P6_3/mmc", "property": "core-level shift in X-ray photoemission", "of": {"line": "C 1s", "reference": "graphite, in space group 194"}, "method": {"name": "r²SCAN without spin–orbit coupling, with a core electron lifted to the Fermi level on one atom in a supercell of 144 atoms, and the valence electrons relaxed (ΔSCF). Our own script subtracts the reference crystal's result", "program": "VASP 6.6.1", "known_error": "In our tests on 43 lines of metals it missed the measured shifts by 0.3 eV on average, and Pd's and Pt's in intermetallics were about 0.6 too high."}, "notes": ["The sites of C are numbered as the structure lists them, and a value without a site is the mean over its atoms.", "A positive shift is a higher binding energy than the reference's. The initial-state part is from the level's depth in the ground state, and the screening part is positive where the hole is screened less well than in the reference. Satellites, vibrations and surfaces are left out.", "The level's depth is from the crystal's own cell, and the screening part from two runs of the supercell with the same settings, with the hole and without. There the hole's atom is a species of its own, and the others may have softer PAW files.", "The reference was calculated at its measured structure."], "caution": "The crystal's structure or ground state is in some doubt; see the notes after the results.", "structure": {"cell": {"a": 3.125, "c": 24.168}, "sites": [["Ta", "4e", 0, 0, 0.1574], ["Ta", "4f", "1/3", "2/3", 0.0553], ["Al", "2c", "1/3", "2/3", 0.25], ["C", "2a", 0, 0, 0], ["C", "4f", "1/3", "2/3", 0.6079]], "relaxed_in": "r²SCAN", "starting_structure": "a measured one from the Crystallography Open Database"}, "values": {"binding_energy_from_the_fermi_level_eV": 283.31, "binding_energy_shift_eV": -1.09, "initial_state_part_eV": 0.08, "screening_part_eV": -1.17, "binding_energy_from_the_fermi_level_by_site_eV": {"C1": 283.04, "C2": 283.44}, "binding_energy_shift_by_site_eV": {"C1": -1.36, "C2": -0.96}, "initial_state_part_by_site_eV": {"C1": -0.1, "C2": 0.16}, "screening_part_by_site_eV": {"C1": -1.26, "C2": -1.12}, "counted_from": "the Fermi level", "reference_counted_from": "the Fermi level"}, "ground_state": {"method": "r²SCAN", "program": "our DFT code", "energy_above_hull_meV_per_atom": 4, "magnetic_order": "none"}, "notes_on_the_results": {"notes": ["The remaining notes are on the crystal's structure and ground state.", "Learned potentials relaxed some other structures of this formula and put them higher, and DFT didn't calculate them, so one may still be lower."]}, "run_times": {"this_property": ["VASP, r²SCAN ground state with its core levels, 2 runs: 23 s (4 atoms, 7,290 k-points) and 4.8 min (16 atoms, 512 k-points) on 16 vCPUs (AMD EPYC).", "VASP, r²SCAN ΔSCF core-level binding energy from a ground state and a core-hole run, 3 runs: from 6.3 min (96 atoms, 48 k-points) to 2.1 h (144 atoms, 32 k-points) on 16 vCPUs, summing to 3.7 h.", "Together these used 61 vCPU-hours.", "Its runs, timed or not, include those on its reference."]}}